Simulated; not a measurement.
{"material": "amorphous Ba₀.₅Y₀.₅O₁.₀₇N₀.₁₂ on Si", "family": "amorphous insulators on silicon, germanium and other cubic channels", "design": {"channel": "Si", "host": "Y", "guest": "Ba", "share": 0.5, "nitrogen": 0.1}, "what": "one cell of amorphous Ba₀.₅Y₀.₅O₁.₀₇N₀.₁₂", "formula": "Ba21Y21N5O45", "method": "Quenched from the melt with the learned potential PET-MAD, which also gave the vibrations, and relaxed with its cell in r²SCAN (our DFT code). The gap with vibrations is from one snapshot, so its difference from the gap at rest is noisy. A gap is at Γ. It passes over one filled level for every 20 anions, and up to as many empty ones that are spread over fewer than ten atoms. The optical permittivity is from r²SCAN in VASP.", "check_against_measurements": {"summary": "This method failed its check, against internal photoemission from one group on 12 channels and photoemission from seven groups on silicon. Between channels, a change in the insulator's conduction edge over the channel's valence edge was 0.68 eV off (root mean square), where 0.5 was allowed and predicting no change gives 0.70. A change of insulator was 0.69 eV off for electrons, against 0.64, and 0.87 for holes, against 0.92. Without silica, both were about twice as far off as predicting no change. Against internal photoemission, the conduction edges of insulators other than silica lay 0.5 eV too low on silicon, on average, and 0.5 eV too high on germanium. Barriers for holes were 0.7 eV too high on average, and Al₂O₃'s and HfO₂'s on silicon 0.9 to 2.3 eV too high. Nine of the alloy channels weren't compared, SiGe among them. The channel's gap, which the barrier for electrons subtracts, is unchecked, as are the density, the permittivity and the bonds.", "properties": {}}, "caveats": ["By our own rule, a cell is partly crystallised if its cations' strongest Bragg peak is over half a perfect crystal's. Glassy ones have 0.15 to 0.4 of it, and some lie between.", "The hybrid's gaps of these glasses can miss those of real films by about 2 eV either way. Silica's is 9.9 eV against a measured 8.9 (Afanas'ev and Stesmans, 2000)."], "quench_ps": 13.8, "partly_crystallised": false, "density_g_cm3": 4.67, "optical_permittivity_zz": 3.645, "gap_ev": {"r2scan": 1.992, "hse06": 2.695, "dielectric_dependent_pbe0": 3.58, "dielectric_dependent_pbe0_with_vibrations": 3.466}, "cations": {"Ba": {"anions_around": 4.905, "median_bond_angstrom": 2.689}, "Y": {"anions_around": 5.0, "median_bond_angstrom": 2.24}}, "largest_force_left_ev_angstrom": 0.053, "structure_from_learned_potential": {"lattice_angstrom": [[12.542, 0.0, 0.0], [0.0, 12.542, 0.0], [0.0, 0.0, 12.542]], "sites_fractional": [["Ba", 0.0639, 0.9468, 0.7268], ["O", 0.1262, 0.2105, 0.1652], ["O", 0.5648, 0.4782, 0.0219], ["Ba", 0.1152, 0.4199, 0.0776], ["Y", 0.7792, 0.1969, 0.2961], ["O", 0.7588, 0.5863, 0.0946], ["Ba", 0.1398, 0.9681, 0.3913], ["O", 0.97, 0.1606, 0.7049], ["Y", 0.4575, 0.9749, 0.3284], ["O", 0.5586, 0.2688, 0.7083], ["Y", 0.9153, 0.8097, 0.4671], ["Ba", 0.2327, 0.7572, 0.1726], ["Y", 0.3372, 0.4968, 0.2561], ["O", 0.3968, 0.891, 0.1769], ["Y", 0.5073, 0.2402, 0.3211], ["Y", 0.54, 0.1303, 0.8283], ["O", 0.8363, 0.7007, 0.5775], ["Y", 0.7838, 0.5882, 0.7119], ["Ba", 0.6178, 0.4982, 0.2317], ["O", 0.679, 0.7007, 0.8014], ["O", 0.7703, 0.587, 0.3364], ["Ba", 0.0534, 0.6884, 0.9457], ["O", 0.1038, 0.1709, 0.4461], ["O", 0.5788, 0.8357, 0.3286], ["Y", 0.0936, 0.5628, 0.3515], ["O", 0.0525, 0.7093, 0.456], ["O", 0.3957, 0.7768, 0.7283], ["Ba", 0.4753, 0.4184, 0.5603], ["Y", 0.9543, 0.9229, 0.1353], ["Y", 0.9706, 0.1699, 0.1059], ["Ba", 0.287, 0.1585, 0.5538], ["Y", 0.7253, 0.9364, 0.2734], ["N", 0.3463, 0.9516, 0.4606], ["O", 0.6225, 0.0714, 0.3434], ["Ba", 0.8503, 0.1271, 0.8623], ["O", 0.4813, 0.6286, 0.548], ["O", 0.9245, 0.4989, 0.6598], ["Ba", 0.627, 0.1291, 0.561], ["Ba", 0.4537, 0.3049, 0.0475], ["Y", 0.3821, 0.9274, 0.6358], ["O", 0.5047, 0.0272, 0.6909], ["O", 0.1909, 0.5714, 0.5997], ["O", 0.0567, 0.7353, 0.7518], ["Ba", 0.3044, 0.7076, 0.5019], ["O", 0.9176, 0.2865, 0.2324], ["O", 0.4444, 0.6251, 0.1809], ["N", 0.464, 0.5266, 0.821], ["O", 0.3205, 0.4556, 0.0831], ["O", 0.9342, 0.2761, 0.9753], ["Y", 0.0723, 0.2949, 0.3242], ["Y", 0.8662, 0.6645, 0.2025], ["Y", 0.4139, 0.5829, 0.0036], ["O", 0.8587, 0.8237, 0.2986], ["O", 0.4163, 0.1277, 0.2296], ["N", 0.84, 0.0581, 0.1979], ["O", 0.9705, 0.0249, 0.9941], ["O", 0.1821, 0.4214, 0.28], ["Ba", 0.7355, 0.8545, 0.9394], ["Y", 0.0327, 0.6306, 0.6179], ["Ba", 0.4009, 0.8652, 0.9123], ["Ba", 0.6046, 0.0905, 0.0866], ["Y", 0.6632, 0.6027, 0.9556], ["O", 0.2824, 0.7078, 0.9762], ["N", 0.6456, 0.2842, 0.2151], ["O", 0.6177, 0.265, 0.9298], ["O", 0.6704, 0.0325, 0.8894], ["O", 0.1181, 0.9254, 0.1902], ["N", 0.9745, 0.9608, 0.5307], ["O", 0.4581, 0.4097, 0.3409], ["O", 0.8119, 0.2146, 0.4706], ["O", 0.6495, 0.5093, 0.6471], ["Ba", 0.2543, 0.5873, 0.7854], ["Ba", 0.8299, 0.435, 0.4752], ["Ba", 0.7718, 0.372, 0.0503], ["Y", 0.5233, 0.654, 0.7175], ["O", 0.5371, 0.7283, 0.9931], ["O", 0.2547, 0.6304, 0.3288], ["O", 0.0289, 0.6019, 0.1941], ["O", 0.4693, 0.2207, 0.4869], ["O", 0.6567, 0.8938, 0.1227], ["O", 0.754, 0.4822, 0.8586], ["Ba", 0.9949, 0.3675, 0.7902], ["Ba", 0.6532, 0.6942, 0.4616], ["O", 0.4281, 0.1001, 0.9593], ["Ba", 0.2653, 0.0683, 0.1108], ["Y", 0.955, 0.1353, 0.5387], ["Y", 0.5265, 0.7802, 0.1657], ["Y", 0.6002, 0.4002, 0.8113], ["O", 0.9019, 0.7788, 0.0597], ["O", 0.0101, 0.4288, 0.4195], ["O", 0.2441, 0.0083, 0.6857], ["O", 0.1008, 0.5004, 0.8924]]}, "structure_after_r2scan": {"lattice_angstrom": [[12.375, 0.004, 0.074], [0.004, 12.616, 0.089], [0.074, 0.089, 12.62]], "sites_fractional": [["Ba", 0.0578, 0.9414, 0.7243], ["O", 0.1284, 0.2104, 0.1667], ["O", 0.566, 0.4806, 0.0268], ["Ba", 0.114, 0.4189, 0.0781], ["Y", 0.7779, 0.1973, 0.2956], ["O", 0.7645, 0.5848, 0.0914], ["Ba", 0.1405, 0.975, 0.3854], ["O", 0.9666, 0.156, 0.7025], ["Y", 0.4571, 0.9745, 0.3296], ["O", 0.554, 0.2731, 0.7084], ["Y", 0.9194, 0.8064, 0.4642], ["Ba", 0.2285, 0.7567, 0.1723], ["Y", 0.3373, 0.4978, 0.255], ["O", 0.3958, 0.8907, 0.18], ["Y", 0.5043, 0.2385, 0.322], ["Y", 0.537, 0.1343, 0.829], ["O", 0.8383, 0.6986, 0.5752], ["Y", 0.7873, 0.5886, 0.7125], ["Ba", 0.6199, 0.4963, 0.2309], ["O", 0.6834, 0.701, 0.8015], ["O", 0.7728, 0.5867, 0.3347], ["Ba", 0.0492, 0.6851, 0.9437], ["O", 0.1029, 0.1713, 0.4466], ["O", 0.5785, 0.8358, 0.3292], ["Y", 0.0907, 0.5603, 0.3481], ["O", 0.0564, 0.7036, 0.4554], ["O", 0.3991, 0.7762, 0.7294], ["Ba", 0.4714, 0.4205, 0.5574], ["Y", 0.9514, 0.9237, 0.1337], ["Y", 0.9721, 0.1695, 0.1064], ["Ba", 0.285, 0.1542, 0.5588], ["Y", 0.7259, 0.9378, 0.2764], ["N", 0.3455, 0.954, 0.464], ["O", 0.621, 0.0721, 0.3456], ["Ba", 0.8485, 0.1295, 0.8637], ["O", 0.4816, 0.6297, 0.5489], ["O", 0.9264, 0.4956, 0.6593], ["Ba", 0.6232, 0.1321, 0.5627], ["Ba", 0.4559, 0.3072, 0.0508], ["Y", 0.3824, 0.9256, 0.6379], ["O", 0.5003, 0.0302, 0.6944], ["O", 0.1971, 0.5662, 0.6027], ["O", 0.0572, 0.7292, 0.7476], ["Ba", 0.3032, 0.7075, 0.4983], ["O", 0.9185, 0.2865, 0.2304], ["O", 0.4443, 0.6269, 0.1815], ["N", 0.4678, 0.5324, 0.8259], ["O", 0.321, 0.4585, 0.0836], ["O", 0.9378, 0.276, 0.975], ["Y", 0.0717, 0.2937, 0.3232], ["Y", 0.8664, 0.6667, 0.1993], ["Y", 0.4154, 0.5859, 0.0062], ["O", 0.8599, 0.8233, 0.2972], ["O", 0.4153, 0.1257, 0.2318], ["N", 0.8398, 0.06, 0.1986], ["O", 0.9685, 0.0276, 0.9947], ["O", 0.1802, 0.4219, 0.2775], ["Ba", 0.7337, 0.855, 0.9397], ["Y", 0.0365, 0.6248, 0.6156], ["Ba", 0.4011, 0.8657, 0.9108], ["Ba", 0.6048, 0.0906, 0.0871], ["Y", 0.6656, 0.6027, 0.9552], ["O", 0.2808, 0.7099, 0.9766], ["N", 0.6435, 0.2836, 0.2125], ["O", 0.6189, 0.2664, 0.9269], ["O", 0.6663, 0.0329, 0.8902], ["O", 0.1165, 0.9269, 0.187], ["N", 0.9763, 0.9582, 0.5265], ["O", 0.4572, 0.4088, 0.3397], ["O", 0.8105, 0.2151, 0.469], ["O", 0.6501, 0.5113, 0.6505], ["Ba", 0.257, 0.5912, 0.7871], ["Ba", 0.8275, 0.4318, 0.479], ["Ba", 0.7716, 0.3704, 0.0478], ["Y", 0.5275, 0.654, 0.7165], ["O", 0.5405, 0.7312, 0.9956], ["O", 0.2532, 0.6278, 0.3289], ["O", 0.0312, 0.6053, 0.1913], ["O", 0.4654, 0.2237, 0.4884], ["O", 0.6593, 0.8955, 0.1257], ["O", 0.7556, 0.4828, 0.8579], ["Ba", 0.9981, 0.3652, 0.7908], ["Ba", 0.6547, 0.6928, 0.4595], ["O", 0.4255, 0.1051, 0.961], ["Ba", 0.2676, 0.0676, 0.1095], ["Y", 0.9524, 0.1322, 0.5373], ["Y", 0.5271, 0.7817, 0.1676], ["Y", 0.6002, 0.4031, 0.8086], ["O", 0.9012, 0.7806, 0.0581], ["O", 0.009, 0.4258, 0.4198], ["O", 0.2427, 0.0018, 0.6934], ["O", 0.0994, 0.4989, 0.8926]]}, "run_times": ["r²SCAN and HSE06 on the channel's crystal in our DFT code (8 atoms): 26 s on 16 vCPUs (Intel Xeon).", "melt, quench and vibrations of the glass with PET-MAD, 6 runs (92 atoms): 1,623 to 1,756 s each on 4 vCPUs (AMD EPYC).", "r²SCAN relaxation of the glass in our DFT code, 6 runs (92 atoms): 208 to 946 s each on 16 vCPUs (AMD EPYC, Intel Xeon).", "levels of the glass in our DFT code, once with HSE06 and twice with dielectric-dependent PBE0, 6 runs (92 atoms): 275 to 505 s each on 16 vCPUs (AMD EPYC, Intel Xeon).", "melt and quench of the insulator on the channel with PET-MAD, 10 runs (204 atoms): 777 to 1,339 s each on 16 vCPUs (AMD EPYC).", "r²SCAN relaxation of the stack in our DFT code, 10 runs (204 atoms): 144 to 577 s each on 16 vCPUs (AMD EPYC, Intel Xeon)."]}